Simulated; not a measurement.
{"formula": "La3Ru2Ga4", "space_group": "C2/m", "property": "plasma frequency and Fermi velocity", "method": {"name": "r²SCAN", "program": "The DFT code and BoltzTraP2 26.3.1", "known_error": "In our tests on 28 metals, its plasma frequencies missed the measured ones by 13% in the median and were mostly too high, most of all in the magnets Fe and FeSn, at 1.7 and 2.6 times the measured."}, "notes": ["BoltzTraP2 interpolated the bands from 2360 irreducible k-points. The sums over the Fermi surface are at 300 K, without spin–orbit coupling. The plasma frequency is Drude's, unscreened. All electrons are taken to have one mean free path λ, which isn't calculated. Correlations that make electrons heavier are left out."], "structure": {"cell": {"a": 10.51, "b": 4.633, "c": 8.387, "beta": 101.21}, "sites": [["La", "2a", 0, 0, 0], ["La", "4i", 0.3838, 0, 0.3057], ["Ru", "4i", 0.3132, 0, 0.6284], ["Ga", "4i", 0.1052, 0, 0.4137], ["Ga", "4i", 0.2853, 0, 0.9147]], "relaxed_in": "r²SCAN", "starting_structure": "a calculated one from the Alexandria database"}, "values": {"plasma_frequency_eV": 2.63, "rms_fermi_velocity_1e5_m_per_s": 3.75, "resistivity_times_mean_free_path_1e-16_ohm_m2": 27.9, "lowest_plasma_frequency_eV": 2.09, "highest_plasma_frequency_eV": 3.35, "resistivity_times_mean_free_path_along_best_axis_1e-16_ohm_m2": 18.0, "resistivity_times_mean_free_path_along_worst_axis_1e-16_ohm_m2": 42.5}, "ground_state": {"method": "r²SCAN", "program": "dft", "energy_above_hull_meV_per_atom": 71, "magnetic_order": "none"}, "notes_on_the_results": {"notes": ["The plasma frequency is 3.35 eV at 10° from c, 2.26 at 10° from the normal to the bc plane and 2.09 along b, with a root mean square of 2.63. On their own k-mesh, these sums have 0.42 states per eV and atom at the Fermi level.", "The resistivity times λ is 18.0 × 10⁻¹⁶ Ω m² at 10° from c, 35.3 at 10° from the normal to the bc plane and 42.5 along b, with a harmonic mean of 27.9."]}, "run_times": {"this_property": ["r²SCAN single point with band energies, 8 runs (9 atoms, 240 k-points): from 13 s (bands at 113 k-points) to 36 s (bands at 1,180 k-points) on 16 vCPUs (AMD EPYC), summing to 3.2 min.", "BoltzTraP2, band interpolation and Boltzmann transport, 4 runs (9 atoms, 5 bands): from 3 s (113 irreducible k-points) to 25 s (2,360 irreducible k-points) on 4 vCPUs (AMD EPYC), summing to 37 s.", "Together these used 54 vCPU-minutes."]}}